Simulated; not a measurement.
{"formula": "Rb2CoNp3O12", "space_group": "P1", "property": "Bader charges", "method": {"name": "r²SCAN+U (U = 2.3 eV on Co and 1 eV on Np), with Bader's analysis of the density", "program": "our DFT code", "known_error": "In our tests on over 100 crystals, our DFT code's and VASP's mean charges of an element differed by 0.01 e in the median, and by about 0.3 e at most, in perchlorates, where our DFT code's match a calculation with all the electrons."}, "notes": ["Sites are numbered by element in the order of the structure's list, and are given only where an element's atoms differ by 0.05 e or more.", "A Bader charge is not an oxidation state: in a salt it's usually smaller, and in an alloy it also counts how the atoms share the space.", "Our own script averages the atoms' charges, and gives any maximum of the density on a bond between two like atoms of a non-metal or metalloid to those atoms.", "The values leave out spin–orbit coupling.", "The remaining notes are on the crystal's structure and ground state.", "The crystal's structure is within 0.1 Å of space group P-1.", "The ground state's moments on neptunium are the spins alone, without the orbital moments that spin–orbit coupling brings. The real moments on neptunium, and their order, may be quite different, or they may vanish.", "In our tests on oxides, the gap in r²SCAN with a U missed measured ones by 0.5 eV on average, and was about as often too wide as too narrow.", "With spin–orbit coupling a gap in r²SCAN+U is usually too narrow, so it needn't be nearer the real one than the gap without.", "r²SCAN+U can choose the wrong magnetic order, or give one to a crystal that really has none.", "With a U, an order of the d orbitals can distort a crystal far more than it really does."], "caution": "The crystal's structure or ground state is in some doubt; see the notes after the results.", "values": {"mean_charges_e": {"Rb": 0.92, "Co": 1.8, "Np": 2.9, "O": -1.03}, "charges_of_unlike_sites_e": {"Np1": 2.87, "Np2": 2.86, "Np3": 2.97, "O1": -1.07, "O2": -1.1, "O3": -1.05, "O4": -1.02, "O5": -0.94, "O6": -1.0, "O7": -1.0, "O8": -0.94, "O9": -1.02, "O10": -1.05, "O11": -1.1, "O12": -1.07}, "mean_basin_volumes_Å3": {"Rb": 30.9, "Co": 7.8, "Np": 14.0, "O": 16.3}}, "structure": {"cell": {"a": 7.332, "b": 7.422, "c": 7.448, "alpha": 64.2, "beta": 64.32, "gamma": 63.87}, "sites": [["Rb", "1a", 0, 0, 0], ["Rb", "1a", 0.1557, 0.2954, 0.3341], ["Co", "1a", 0.5774, 0.65, 0.664], ["Np", "1a", 0.0774, 0.6505, 0.6638], ["Np", "1a", 0.577, 0.1505, 0.6635], ["Np", "1a", 0.5775, 0.6504, 0.1636], ["O", "1a", 0.2346, 0.7021, 0.36], ["O", "1a", 0.2555, 0.3207, 0.7208], ["O", "1a", 0.2925, 0.7144, 0.7123], ["O", "1a", 0.5009, 0.9495, 0.0065], ["O", "1a", 0.511, 0.5927, 0.9834], ["O", "1a", 0.5222, 0.9697, 0.594], ["O", "1a", 0.6313, 0.3332, 0.7314], ["O", "1a", 0.6437, 0.7083, 0.3439], ["O", "1a", 0.6538, 0.3514, 0.3207], ["O", "1a", 0.8619, 0.5877, 0.6149], ["O", "1a", 0.8981, 0.9799, 0.6065], ["O", "1a", 0.9203, 0.5991, 0.9675]], "relaxed_in": "r²SCAN+U (U = 2.3 eV on Co and 1 eV on Np)", "starting_structure": "a calculated one from the Alexandria database"}, "ground_state": {"method": "r²SCAN+U", "program": "our DFT code", "energy_above_hull_meV_per_atom": 73, "magnetic_order": "antiferromagnetic", "kind_of_order_is_decided_in_this_method": false}, "notes_on_the_results": {"notes": ["The remaining notes are on the crystal's structure and ground state.", "The crystal's relaxation began in space group R-3m with 18 atoms in the primitive cell, and didn't keep that symmetry.", "Against the structure on which the magnetic orders were first compared, the lowest one's relaxation shifts atoms by up to 0.29 Å.", "The ground state's band edges weren't searched for again with spin–orbit coupling, so its gap with that may be too wide."]}, "run_times": {"this_property": ["Our DFT code, r²SCAN+U single point with Bader charges (36 atoms, 75 k-points, spin-polarised): 9.8 min on 16 vCPUs (Intel Xeon)."]}}